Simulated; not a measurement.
{"formula": "Ti4Al5", "space_group": "I4/mmm", "property": "relaxed structure and formation energy", "method": {"name": "r²SCAN", "program": "dft", "known_error": "On alloys and other crystals with few anions or none in our tests, it missed measured formation enthalpies by 0.05 eV per atom and volumes by 1.5% on average. Its competing phases and elements may have used any of our builds. Put on one zero, their energies agreed within 0.13 meV per atom in nine of ten, but about one magnetic run in fifty ended in another state."}, "notes": ["A learned potential took the relaxation's first steps, and DFT finished it. No distortion of lower symmetry was looked for, except any that an order of spins or orbitals brings, so the crystal may be unstable against one.", "The hull is built from a list of measured and predicted phases of these elements, in the same method. Most of those were relaxed by a learned potential and then loosely by DFT, which in a few left the potential's cell as it was.", "In our tests the cohesive energies of 22 transition metals missed by 0.4 eV per atom on average, and a compound carries its elements' errors in proportion.", "The states at the Fermi level are averaged over about 0.1 eV.", "A label such as Al1 counts that element's sites, in the structure's order.", "The formation energy is relative to ω-Ti (lower in r²SCAN than its usual form) and fcc Al.", "Our list of phases has no other structure of this formula, so none was compared."], "caution": "Some of these results are doubtful; see the notes after them.", "structure": {"cell": {"a": 8.681, "c": 3.832}, "sites": [["Ti", "8i", 0.3213, 0, 0], ["Al", "2a", 0, 0, 0], ["Al", "8h", 0.3303, 0.3303, 0]], "relaxed_in": "r²SCAN", "before_relaxation": {"source": "a calculated one from the Alexandria database", "space_group": "I4/mmm", "cell": {"a": 8.72, "c": 3.836}, "sites": [["Ti", "8i", 0.3218, 0, 0], ["Al", "2a", 0, 0, 0], ["Al", "8h", 0.3302, 0.3302, 0]]}}, "values": {"formation_energy_eV_per_atom": -0.388, "energy_above_hull_meV_per_atom": 64, "cohesive_energy_eV_per_atom": 4.47, "band_gap_eV": 0.0, "states_at_fermi_level_per_eV_per_atom": 0.73, "unenhanced_sommerfeld_coefficient_mJ_per_K2_per_mol_of_atoms": 1.72, "density_g_per_cm3": 3.75, "volume_Å3_per_atom": 16.04, "magnetic_order": "antiferromagnetic", "kind_of_order_is_decided_in_this_method": false, "net_moment_μB_per_formula_unit": 0.0, "dimensions_of_bonding": 3, "is_polar": false, "nearest_neighbours_Å": {"Al–Al": 2.75, "Ti–Al": 2.75}, "neighbours": {"Ti": "7 Al (4 at 2.75, 1 at 2.79 and 2 at 2.87 Å) and 5 Ti (4 at 2.91 and 1 at 3.10 Å) [cuboctahedron]", "Al1": "4 Ti at 2.79 Å and 8 Al at 2.83 Å [cuboctahedron]", "Al2": "6 Al (2 at 2.75, 2 at 2.83 and 2 at 2.95 Å) and 6 Ti (4 at 2.75 and 2 at 2.87 Å) [cuboctahedron]"}, "lowest_mixture_of_other_formulas": [{"formula": "TiAl", "space_group": "P4/mmm", "share_of_atoms": 0.667, "formation_energy_eV_per_atom": -0.444, "structure_is_from": "the Materials Project"}, {"formula": "TiAl2", "space_group": "I4_1/amd", "share_of_atoms": 0.333, "formation_energy_eV_per_atom": -0.471, "structure_is_from": "the Materials Project"}], "energy_above_that_mixture_meV_per_atom": 64}, "notes_on_the_results": {"notes": ["The relaxed crystal is itself among the listed phases, one from Alexandria.", "The magnetic order is undecided, since the lowest states are too close to rank with confidence. DFT often gives a metal weak moments that the real one lacks, so this one's may not be real."]}, "run_times": {"relaxation_and_ground_state": ["The learned potential PET-MAD, first guess at the structure, which DFT may not use (9 atoms): 9 s on 4 vCPUs (Intel Xeon).", "r²SCAN single point, 8 runs (9 atoms): from 4 s (320 k-points, light settings) to 50 s (320 k-points, spin-polarised, light settings) on 4 vCPUs, summing to 1.8 min.", "r²SCAN single point, 9 runs (18 atoms, spin-polarised): from 5 s (160 k-points, light settings) to 35 s (324 k-points) on 16 vCPUs (AMD EPYC), summing to 1.9 min.", "r²SCAN relaxation (9 atoms, 320 k-points, 6 steps): 5 s on 16 vCPUs (AMD EPYC).", "r²SCAN single point with band energies (18 atoms, 324 k-points, bands at 216 k-points, spin-polarised): 53 s on 16 vCPUs (AMD EPYC).", "Together these used 53 vCPU-minutes."]}}